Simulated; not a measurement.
{"title": "Diffusion of In through WSi₂, by Si vacancies", "series": ["Guests in WSi₂, on the Si site", "In in silicides, on a non-metal's site"], "method": "Plane-wave PAW DFT in our DFT code, in a neutral periodic cell of the ideal crystal, of fixed size, at 0 K, with no zero-point energy or spin–orbit coupling. The learned potential PET-OMat-S 1.0 proposed starting structures, and gives none of the values. r²SCAN relaxed them with quicker settings: a 2×2×2 k-mesh, a smearing of 0.2 eV, coarser grids, larger cores for a host's late metals, and plane waves that fade out around 390 eV. r²SCAN's energies are single points at those structures, on a 5×5×5 mesh (interpolated from a coarser one) with that cutoff at 390 eV and a search for lower electronic and magnetic states, and are extrapolated from a smearing of 0.1 eV to none. PBEsol, RPBE and optB86b-vdW gave single points on the coarse mesh, with spin only where r²SCAN has moments and with those structures stretched to each one's own lattice, and take r²SCAN's correction for the mesh.", "search": "The potential found 14 forms and tried 40 paths between them. r²SCAN then made 8 relaxations, screened the saddles that could matter by single points, and made 3 climbing-image elastic bands, from bent starts. No saddle's vibrations were calculated. The search allows one vacancy, within 4.7 Å of the guest, and at most one host atom on a wrong site, so it leaves out clusters of vacancies. This is diffusion through the perfect lattice, while in a real film grain boundaries are often much faster.", "definitions": "The migration barrier is the highest saddle of the lowest path found on which the guest can travel without end, over the defect's lowest form. The pair has to travel as a whole, so the vacancy must also get round the guest, or leave it and come back. A binding energy is positive where the two attract. The activation energies are the highest saddle over the lone guest on its site, with and without the cost of making the vacancy, and hold at low temperature while few guests are paired. But where a vacancy costs less than the binding energy, most guests on these sites are paired in equilibrium, so the one with equilibrium vacancies counts from the pair, and equals the migration barrier. Clusters aren't allowed for. A guest that prefers another sort of site has to pay that difference too. A removed host atom goes to a reservoir at either of two limits. Each is where the host meets that pure element (body-centred cubic W; diamond-cubic Si) or, if that comes first, where the other element's vacancies cost nothing. Each method has its own limits, which are named as in r²SCAN. These are outer bounds, which ignore antisites, the host's other compounds and any that the guest would form. A relaxation volume is by how much the defect would swell the crystal at a fixed shape (which the bulk modulus also assumes), and directions are on the conventional cell's three axes.", "known_errors": "Against measurements, the main method's activation energies with equilibrium vacancies, taken at a pure element's chemical potential or midway between the two and not at these records' narrower limits, were 51% off on average (2.25 eV, and at worst 101% too high, for Mo in MoSi₂) for 10 cases in TiC, ZrC, NbC, NiAl, MoSi₂, TiSi₂, CoSi₂ and TiN, and 9 were too high. That misses our mark for the values. The other functionals erred alike. The cell's size and the search's limits explain a part. The rest, which wasn't tested, is probably that real samples are off stoichiometry, and diffuse by clusters of defects or along boundaries. So diffusion in a real film may be many decades faster. The barrier wasn't checked apart from the other terms. In tests, a final mesh 1.6 times as dense moved 9 barriers by 0.01 eV on average (0.4% of their size, and 0.03 eV at most), and 21 vacancies' formation energies by 0.03 eV on average (1.4% of their size, and 0.13 eV at most). Cells of twice the size moved 14 barriers by 0.09 eV on average (3.0% of their size, and 0.39 eV at most), and 12 vacancies' formation energies by 0.07 eV on average (2.3% of their size, and 0.29 eV at most). VASP in our DFT code's place moved 7 barriers by 0.01 eV on average (0.3% of their size, and 0.02 eV at most), and 4 vacancies' formation energies by 0.01 eV on average (0.3% of their size, and 0.02 eV at most). The search can miss a lower path or form. Of 53 routes that a test searched again, twice as hard and with other potentials, 4 ended with a saddle or a resting form over 0.1 eV lower, and 2 with one that much higher, by up to 23% of the barrier. Binding energies are less sure in proportion. The denser mesh moved 7 of them by 0.03 eV on average (9% of their size, and 0.06 eV at most), and the larger cells moved 10 by 0.04 eV (10%, and 0.14 eV at most).", "doubts": ["Some of these results are doubtful; see the notes after them."], "host": {"name": "WSi₂", "structure": "tetragonal MoSi₂ type", "space_group": "I4/mmm (139)", "r²SCAN lattice constants, Å": [3.212, 3.212, 7.804], "r²SCAN bulk modulus, GPa": 234, "supercell": "192 sites, at least 15.03 Å from their images", "formation energy, eV per atom": {"r²SCAN": -0.31, "PBEsol": -0.45, "RPBE": -0.3, "optB86b-vdW": -0.31}, "r²SCAN mean Bader charges, e": {"W": 0.09, "Si": -0.04}, "r²SCAN chemical potentials, in eV from the pure elements'": {"Si-rich": {"W": -0.94, "Si": 0.0}}}, "values": {"migration barrier, eV": {"r²SCAN": 0.89, "PBEsol": 0.88, "RPBE": 0.84, "optB86b-vdW": 0.81}, "vacancy's formation energy, eV": {"against pure Si": {"PBEsol": 2.3, "RPBE": 1.8, "optB86b-vdW": 1.94}, "Si-rich": {"PBEsol": 2.3, "RPBE": 1.8, "optB86b-vdW": 1.94}}, "activation energy with equilibrium vacancies, eV": {"Si-rich": {"r²SCAN": 2.73, "PBEsol": 2.97, "RPBE": 2.41, "optB86b-vdW": 2.55}}, "binding energy of the lowest pair, eV": {"r²SCAN": 0.19, "PBEsol": 0.22, "RPBE": 0.23, "optB86b-vdW": 0.2}, "activation energy at a fixed concentration of vacancies, eV": {"r²SCAN": 0.71, "PBEsol": 0.67, "RPBE": 0.61, "optB86b-vdW": 0.61}, "r²SCAN binding energy of a pair 4.54 Å apart, partly with the quicker settings, eV": -0.21, "the path's highest hop that moves the guest": {"in which": "the guest moves 2.07 Å", "its top over the lowest pair, eV": {"r²SCAN": 0.53, "PBEsol": 0.51, "RPBE": 0.45, "optB86b-vdW": 0.47}}, "directions": "That barrier is for travel within the (0 0 1) plane or any equivalent. A vacancy that goes further than 4.7 Å from the guest wasn't tried, and might open more directions at that barrier.", "migration barrier in all three dimensions (an upper bound), eV": {"r²SCAN": 1.79, "PBEsol": 1.68, "RPBE": 1.61, "optB86b-vdW": 1.5}}, "rates": {"about": "Each is log₁₀ of a rate in s⁻¹, as ν exp(−E/kT) with that functional's energy. ν is 5.3 THz, the frequency in a sine-shaped well of the limiting hop's r²SCAN height, length and mass. That leaves out the entropy and the number of equivalent hops, which can add two or more decades, and an error of 0.1 eV is 0.75 decades at 400 °C.", "one pair's passages over the highest saddle": {"100 °C": {"r²SCAN": 0.6, "PBEsol": 0.8, "RPBE": 1.4, "optB86b-vdW": 1.8}, "400 °C": {"r²SCAN": 6.0, "PBEsol": 6.1, "RPBE": 6.4, "optB86b-vdW": 6.6}, "800 °C": {"r²SCAN": 8.5, "PBEsol": 8.6, "RPBE": 8.8, "optB86b-vdW": 8.9}}}, "the lowest form, in r²SCAN": {"form": "The guest is on a site of Si, 0.28 Å from its centre. Empty site: Si (2.4 Å from the guest).", "guest's nearest atoms' distances, Å": {"Si": [2.61, 2.61, 2.73, 2.79, 2.95, 2.95, 3.34, 3.34], "W": [2.64, 2.65, 2.78, 2.79, 2.94]}, "guest's Bader charge, e": 0.36, "guest's Bader volume, Å³": 14.9, "guest's moment, μB": 0.0, "relaxation volume, Å³": 6.5}, "the highest saddle, in r²SCAN": {"on a hop in which": "an atom of Si moves 2.35 Å", "that atom's nearest atoms' distances, Å": {"W": [2.38, 2.45, 2.76], "Si": [2.39, 2.5, 2.92], "In": [2.73]}, "guest's nearest atoms' distances, Å": {"Si": [2.63, 2.64, 2.67, 2.71, 2.73, 3.11, 3.24, 3.26], "W": [2.68, 2.71, 2.74, 2.76, 2.81]}, "guest's Bader charge, e": 0.27, "guest's Bader volume, Å³": 14.5, "guest's moment, μB": 0.0, "relaxation volume, Å³": 8.8}, "path": {"about": "Energies here are r²SCAN's with the quicker settings, over form A, which is the lowest with the final ones. These hops can be repeated without end, and each round advances the guest by 1.61 Å along [0 1 0] on average.", "forms": {"A": {"energy, eV": 0.0, "form": "The guest is on a site of Si, 0.28 Å from its centre. Empty site: Si (2.4 Å from the guest)."}, "B": {"energy, eV": 0.55, "form": "The guest is on a site of Si, 0.07 Å from its centre. Empty site: Si (3.2 Å from the guest)."}}, "hops": [{"from": "A", "to": "B", "in which": "an atom of Si moves 2.35 Å", "top, eV": 0.9}, {"from": "B", "to": "A", "in which": "an atom of Si moves 2.35 Å", "top, eV": 0.9}, {"from": "A", "to": "A", "in which": "the guest moves 2.07 Å", "top, eV": 0.55}]}, "notes_on_the_results": {"doubts": ["In r²SCAN the guest and a vacancy on the Si sites still repel by 0.21 eV when 4.54 Å apart. If that comes from the cell's size, that site's solution, binding and activation energies are off by up to as much."]}, "run_times": ["r²SCAN relaxation of the perfect supercell, in our DFT code (192 atoms): 130 s on 16 vCPUs (AMD EPYC).", "r²SCAN single points at the full cutoff, on the fine mesh with a search for lower electronic states, and on the coarse mesh, in our DFT code, 7 runs (191 to 192 atoms): 748 to 1,543 s each on 32 vCPUs (AMD EPYC, AMD EPYC 9755, Intel Xeon).", "single points in PBEsol, RPBE, optB86b-vdW, in our DFT code, 4 runs (191 to 192 atoms): 189 to 1,780 s each on 8 vCPUs (AMD EPYC, Intel Xeon).", "relaxations of a reference crystal or molecule in each functional, in our DFT code, 8 runs (1 to 8 atoms): 4 to 53 s each on 8 vCPUs (AMD EPYC).", "a search for forms and paths with the learned potential PET-OMat-S 1.0, which only proposes structures (191 atoms): 484 s on 8 vCPUs (Intel Xeon).", "a stretch of the search for the lowest path, which is many r²SCAN relaxations and elastic bands, in our DFT code, 2 runs (191 atoms): 1,198 to 2,751 s each on 16 vCPUs (Intel Xeon).", "a search for single sites' forms with the learned potential PET-OMat-S 1.0, which only proposes structures, 2 runs (191 to 192 atoms): 53 to 248 s each on 4 vCPUs (Intel Xeon).", "r²SCAN relaxations of one site, in our DFT code, 2 runs (191 to 192 atoms): 141 to 677 s each on 8 vCPUs (AMD EPYC, Intel Xeon)."]}